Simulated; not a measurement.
{"formula": "Li2BaCaAs2", "space_group": "P-3m1", "property": "refractive index and optical absorption", "method": {"name": "r²SCAN by independent particles, moved to HSE06's gap, without excitons, local fields, phonons or spin–orbit coupling", "program": "dft", "known_error": "In our tests on 54 crystals with direct gaps over 1.2 eV, it missed the refractive index measured below the gap by 3% on average, while Abbe numbers were about a quarter too high, and absorption near the edge was often only half the measured."}, "notes": ["The onsets share the error of HSE06's gap. In our tests on 150 semiconductors to which it gave 1 to 4 eV, HSE06 missed the measured gap by 0.3 eV on average, and was up to about 1 eV too narrow in ionic ones."], "caution": "Some of these results are doubtful; see the notes after them.", "values": {"refractive_index_at_long_wavelengths": 2.82, "electronic_permittivity": 7.93, "refractive_index_at_589_nm": 3.39, "refractive_index_at_589_nm_by_polarisation": {"across c": 3.28, "along c": 3.6}, "birefringence_at_long_wavelengths": 0.2, "birefringence_at_589_nm": 0.316, "abbe_number": null, "onset_of_direct_absorption_at_1_per_μm_eV": 1.63, "onset_above_band_gap_eV": 0.41, "onset_of_direct_absorption_at_10_per_μm_eV": 2.27, "direct_absorption_at_589_nm_per_μm": 3.9, "efficiency_of_an_ideal_solar_cell_0.5_μm_thick_by_direct_absorption_percent": 20.1}, "structure": {"cell": {"a": 4.536, "c": 7.955}, "sites": [["Li", "2d", "1/3", "2/3", 0.3218], ["Ba", "1a", 0, 0, 0], ["Ca", "1b", 0, 0, 0.5], ["As", "2d", "1/3", "2/3", 0.7171]], "relaxed_in": "r²SCAN", "starting_structure": "a calculated one from the Alexandria database"}, "ground_state": {"method": "r²SCAN", "program": "dft", "energy_above_hull_meV_per_atom": 4, "magnetic_order": "none"}, "notes_on_the_results": {"notes": ["Every transition is moved up by 0.28 eV, which makes the least direct gap 1.59 eV, as in HSE06. The band gap in HSE06 is 1.22 eV, and without phonons nothing is absorbed between the two.", "The transition across r²SCAN's least direct gap, at Γ, is allowed: its Kane energy 2|p|²/m is 2.75 eV, as a mean over polarisations (0.00 across c and 8.2 along c).", "Some polarisation reaches 1 per μm at 1.59 eV, and at 2.22 eV all of them do, a spread of 0.62 eV. By axis, it is first reached at 2.22 eV across c and 1.59 eV along c.", "Up to 9 eV, the mean ε₂, smoothed by 0.1 eV, has peaks of 11 at 3.4 eV, 10 at 4.2 eV and 10 at 5.1 eV.", "Light of 589 nm lies above the direct gap, so the index there is the real part of a complex one, which we haven't tested and which can change fast with the wavelength. The mean index rises by 0.3246 from 656 to 486 nm, for an Abbe number of 7.4, which doesn't count, since the crystal absorbs at or near those wavelengths.", "Sunlight (AM1.5G) offers 39.0 mA/cm² above the band gap of 1.22 eV, of which a film 500 nm thick on a mirror, with no reflection at its front, absorbs 24.0 by direct transitions. With only the radiative loss of a perfect absorber with that gap, a film's efficiency would be 20.1%. With so indirect a gap a real film also absorbs with a phonon's help, as silicon does, and could be far more efficient.", "The remaining notes are on the crystal's structure and ground state.", "At its size, the gap in r²SCAN is typically 20 to 40% too narrow, by our tests, and can be under half the real one."]}, "run_times": {"this_property": ["HSE06 single point (6 atoms, 144 k-points): 12 s on 16 vCPUs (Intel Xeon).", "r²SCAN single point with independent-particle optics (6 atoms, 288 k-points, 65 bands, k·p interpolation between the k-points): 30 s on 4 vCPUs (Intel Xeon).", "r²SCAN single point with independent-particle optics (6 atoms, 288 k-points, 1 k-point for the optics, 20 empty bands): 11 s on 4 vCPUs (Intel Xeon).", "Together these used 5.9 vCPU-minutes."]}}